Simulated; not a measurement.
{"formula": "K4MgZnSn2", "space_group": "C2/m", "property": "refractive index and optical absorption", "method": {"name": "r²SCAN by independent particles, moved to HSE06's gap, without excitons, local fields, phonons or spin–orbit coupling", "program": "dft", "known_error": "In our tests on 54 crystals with direct gaps over 1.2 eV, it missed the refractive index measured below the gap by 3% on average, while Abbe numbers were about a quarter too high, and absorption near the edge was often only half the measured."}, "notes": ["Coordinates of k are in the reciprocal axes of the conventional cell."], "caution": "The crystal's structure or ground state is in some doubt; see the notes after the results.", "values": {"refractive_index_at_long_wavelengths": 3.23, "electronic_permittivity": 10.5, "refractive_index_at_589_nm": 4.01, "refractive_index_at_589_nm_by_polarisation": {"along b": 3.28, "at 24° from c": 3.91, "at 23° from a": 4.71}, "birefringence_at_long_wavelengths": 0.818, "birefringence_at_589_nm": 1.422, "abbe_number": null, "onset_of_direct_absorption_at_1_per_μm_eV": 0.92, "onset_above_band_gap_eV": 0.39, "onset_of_direct_absorption_at_10_per_μm_eV": 1.61, "direct_absorption_at_589_nm_per_μm": 57, "efficiency_of_an_ideal_solar_cell_0.5_μm_thick_by_direct_absorption_percent": 11.9}, "structure": {"cell": {"a": 8.6, "b": 10.95, "c": 6.298, "beta": 91.7}, "sites": [["K", "8j", 0.1384, 0.329, 0.7468], ["Mg", "2a", 0, 0, 0], ["Zn", "2c", 0, 0, 0.5], ["Sn", "4i", 0.2527, 0, 0.7385]], "relaxed_in": "r²SCAN", "starting_structure": "a calculated one from the Open Quantum Materials Database"}, "ground_state": {"method": "r²SCAN", "program": "dft", "energy_above_hull_meV_per_atom": 0, "magnetic_order": "none"}, "notes_on_the_results": {"notes": ["Every transition is moved up by 0.17 eV, which makes the least direct gap 0.88 eV, as in HSE06. The band gap in HSE06 is 0.53 eV, and without phonons nothing is absorbed between the two.", "The transition across r²SCAN's least direct gap, at a point near k = (0.17, 1, −0.01), is weak: its Kane energy 2|p|²/m is 0.28 eV, as a mean over polarisations. The first transition at that point whose mean Kane energy is 1 eV or more lies 1.67 eV higher.", "Some polarisation reaches 1 per μm at 0.88 eV, and at 1.24 eV all of them do, a spread of 0.36 eV. The first polarisation lies along b and the last at 21° from c, 90° apart.", "Up to 8 eV, the mean ε₂, smoothed by 0.1 eV, has a peak of 20 at 2.1 eV.", "Light of 589 nm lies above the direct gap, so the index there is the real part of a complex one, which we haven't tested and which can change fast with the wavelength. The mean index doesn't rise from 656 nm to 486, where it is 4.56 and 3.06, so it has no Abbe number.", "Sunlight (AM1.5G) offers 65.8 mA/cm² above the band gap of 0.53 eV, of which a film 500 nm thick on a mirror, with no reflection at its front, absorbs 49.7 by direct transitions. With only the radiative loss of a perfect absorber with that gap, a film's efficiency would be 11.9%.", "The onsets share the error of HSE06's gap. In our tests on 27 semiconductors to which it gave under 1 eV, HSE06 missed the measured gap by 0.2 eV on average.", "The remaining notes are on the crystal's structure and ground state.", "In r²SCAN, a gap as narrow as this crystal's is often half the real one, or less."]}, "run_times": {"this_property": ["HSE06 single point with band energies (8 atoms, 64 k-points, bands at 3 k-points): 37 s on 16 vCPUs (Intel Xeon).", "r²SCAN single point with independent-particle optics (8 atoms, 120 k-points, 60-point k-mesh for the optics, 94 bands, k·p interpolation between the k-points): 68 s on 4 vCPUs (Intel Xeon).", "r²SCAN single point with independent-particle optics (8 atoms, 120 k-points, 1 k-point for the optics, 15 empty bands): 29 s on 4 vCPUs (Intel Xeon).", "Together these used 16 vCPU-minutes."]}}